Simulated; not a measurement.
{"formula": "KCoCrF6", "space_group": "P-1", "property": "magnetic ground state among collinear orders", "method": {"name": "r²SCAN+U (U = 2.3 eV on Co and 1 eV on Cr)", "program": "dft", "known_error": "On oxides and halides with a U in our tests, it told rightly whether a magnet has a net moment or is an antiferromagnet in 158 of 184, missed measured ordered moments by 0.3 μB on average, and gave an order to 10 of 11 that really have none. Its competing phases and elements may have used any of our builds. Put on one zero, their energies agreed within 0.13 meV per atom in nine of ten, but about one magnetic run in fifty ended in another state."}, "notes": ["The moments are spins alone, and a site's is that within a sphere whose radius is about 0.4 of its atom's shortest bond.", "A label such as Co2 counts that element's sites, in the structure's order.", "The crystal's structure is within 0.1 Å of space group C2/m.", "In our tests on five chlorides and bromides, the gap in r²SCAN with a U was up to 1.5 eV too narrow. We have tested no fluoride, whose gap may be several eV too narrow.", "With a U, an order of the d orbitals can distort a crystal far more than it really does."], "caution": "Some of these results are doubtful; see the notes after them.", "values": {"magnetic_order": "ferrimagnetic", "kind_of_order_is_decided_in_this_method": false, "net_moment_μB_per_formula_unit": 0.0, "site_moments_μB": {"Co2": 2.63, "Co1": -2.62, "Cr2": 2.39, "Cr1": -2.39, "F4": 0.04, "F1": -0.04}, "list_of_orders": [{"order": "the ground state's order (spins opposed in all of the Co1–Co2 pairs at 3.62 Å, all of the Co1–Cr2 pairs at 3.64 Å, none of the Co1–Cr1 pairs at 3.64 Å and all of the Cr1–Cr2 pairs at 3.65 Å)", "energy_meV_per_magnetic_atom": -6.5}, {"order": "spins opposed in all of the Co1–Co2 pairs at 3.62 Å, all of the Co1–Cr2 pairs at 3.64 Å, half of the Co1–Cr1 pairs at 3.64 Å and half of the Cr1–Cr2 pairs at 3.65 Å", "energy_meV_per_magnetic_atom": -6.2}, {"order": "spins opposed in half of the Co1–Co2 pairs at 3.62 Å, all of the Co1–Cr2 pairs at 3.64 Å, half of the Co1–Cr1 pairs at 3.64 Å and half of the Cr1–Cr2 pairs at 3.65 Å", "energy_meV_per_magnetic_atom": -6.1}, {"order": "Co opposed to Cr (spins opposed in none of the Co1–Co2 pairs at 3.62 Å, all of the Co1–Cr2 pairs at 3.64 Å, all of the Co1–Cr1 pairs at 3.64 Å and none of the Cr1–Cr2 pairs at 3.65 Å)", "energy_meV_per_magnetic_atom": -6.0}, {"order": "parallel spins", "energy_meV_per_magnetic_atom": 0}]}, "structure": {"cell": {"a": 7.246, "b": 7.272, "c": 7.272, "alpha": 60.24, "beta": 60.87, "gamma": 60.93}, "sites": [["K", "2i", 0.3488, 0.3305, 0.3335], ["Co", "1a", 0, 0, 0], ["Co", "1d", 0.5, 0, 0], ["Cr", "1b", 0, 0, 0.5], ["Cr", "1c", 0, 0.5, 0], ["F", "2i", 0.0503, 0.096, 0.6664], ["F", "2i", 0.0539, 0.6654, 0.0942], ["F", "2i", 0.0731, 0.6921, 0.692], ["F", "2i", 0.3082, 0.3304, 0.9456], ["F", "2i", 0.3087, 0.9472, 0.3317], ["F", "2i", 0.3264, 0.9229, 0.9188]], "relaxed_in": "r²SCAN+U (U = 2.3 eV on Co and 1 eV on Cr)", "starting_structure": "a calculated one from the Alexandria database"}, "ground_state": {"method": "r²SCAN+U", "program": "dft", "energy_above_hull_meV_per_atom": 24}, "notes_on_the_results": {"notes": ["By their coarse meshes of k-points, the list's energies can be several meV off.", "The crystal's relaxation moved far from the starting structure.", "The crystal's relaxation began in space group Imma with 18 atoms in the primitive cell, and didn't keep that symmetry.", "The magnetic order is undecided, since the lowest states are too close to rank with confidence. One of them has a net moment of 3.0 μB per formula unit, and the values are for another. Its opposed Co and Cr moments are equal, as in an antiferromagnet, and it counts as ferrimagnetic only because no symmetry relates their sites. Spins are opposed in all of the Co1–Co2 pairs at 3.62 Å and in none of the Co1–Cr1 pairs at 3.64 Å. The pairs that F bridges at over 140° are Cr–F–Cr at 3.65 Å (143°), all opposed.", "This is the lowest state found from 33 collinear starts. The list's distances and energies, per Co or Cr atom, are from rougher runs with fewer k-points, on the structure relaxed from parallel spins. With the full k-points, and relaxed only where that promised a gain, this state lies 6.4 meV per Co or Cr atom below parallel spins. Relaxing this order promised next to no gain, so its structure is the one to which the parallel start relaxed. In rougher runs, whose k-points may differ, another magnetic order lies only 0.5 meV per Co or Cr atom above the one that is given, and has a gap in r²SCAN+U that is about 0.4 eV narrower. The list leaves out further states, from −6.1 up.", "The electrons with a U may settle in several states, and this is the lowest that a search found in this cell. The orbitals with a U have less symmetry than the starting structure, and the atoms were free to follow."]}}